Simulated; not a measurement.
{"formula": "SrMgRhSn2", "space_group": "P4/nmm", "property": "plasma frequency and Fermi velocity", "method": {"name": "r²SCAN", "program": "The DFT code and BoltzTraP2 26.3.1", "known_error": "In our tests on 28 metals, its plasma frequencies missed the measured ones by 13% in the median and were mostly too high, most of all in the magnets Fe and FeSn, at 1.7 and 2.6 times the measured."}, "notes": ["BoltzTraP2 interpolated the bands from 216 irreducible k-points. The sums over the Fermi surface are at 300 K, without spin–orbit coupling. The plasma frequency is Drude's, unscreened. All electrons are taken to have one mean free path λ, which isn't calculated. Correlations that make electrons heavier are left out."], "values": {"plasma_frequency_eV": 4.26, "rms_fermi_velocity_1e5_m_per_s": 6.42, "resistivity_times_mean_free_path_1e-16_ohm_m2": 17.7, "lowest_plasma_frequency_eV": 3.32, "highest_plasma_frequency_eV": 4.67, "resistivity_times_mean_free_path_along_best_axis_1e-16_ohm_m2": 14.9, "resistivity_times_mean_free_path_along_worst_axis_1e-16_ohm_m2": 28.4}, "structure": {"origin_choice": 2, "cell": {"a": 4.669, "c": 11.409}, "sites": [["Sr", "2c", 0.25, 0.25, 0.2653], ["Mg", "2a", 0.75, 0.25, 0], ["Rh", "2c", 0.25, 0.25, 0.6114], ["Sn", "2b", 0.75, 0.25, 0.5], ["Sn", "2c", 0.25, 0.25, 0.8408]], "relaxed_in": "r²SCAN", "starting_structure": "a calculated one from the Open Quantum Materials Database"}, "ground_state": {"method": "r²SCAN", "program": "dft", "energy_above_hull_meV_per_atom": 33, "magnetic_order": "none"}, "notes_on_the_results": {"notes": ["The plasma frequency is 4.67 eV in the ab plane and 3.32 along c, with a root mean square of 4.26. On their own k-mesh, these sums have 0.42 states per eV and atom at the Fermi level.", "The resistivity times λ is 14.9 × 10⁻¹⁶ Ω m² in the ab plane and 28.4 along c, with a harmonic mean of 17.7."]}, "run_times": {"this_property": ["r²SCAN single point with band energies (10 atoms, 196 k-points, bands at 40 k-points): 17 s on 4 vCPUs (AMD EPYC).", "r²SCAN single point with band energies, 4 runs (10 atoms, 196 k-points): from 8 s (bands at 92 k-points) to 20 s (bands at 320 k-points) on 16 vCPUs, summing to 57 s.", "BoltzTraP2, band interpolation and Boltzmann transport, 3 runs (10 atoms, 7 bands): from 5 s (40 irreducible k-points) to 5 s (216 irreducible k-points) on 4 vCPUs (AMD EPYC), summing to 15 s.", "Together these used 17 vCPU-minutes."]}}